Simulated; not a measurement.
{"formula": "AgBi3O2(PO4)2", "space_group": "P1", "property": "Seebeck coefficient against doping and temperature", "of": {"carriers": "electrons"}, "method": {"name": "Boltzmann equation at a constant relaxation time, on r²SCAN's bands with spin–orbit coupling", "program": "The DFT code and BoltzTraP2 26.3.1", "known_error": "In our only tests with gaps over 1 eV in r²SCAN, on three oxides and TiCoSb, whose gaps reach 2.2 eV, it fell short of all 14 measured coefficients, typically by a third."}, "notes": ["BoltzTraP2 interpolated the bands from 467 k-points that symmetry leaves distinct, and misses further points near the edges by about 1 meV.", "Each mass is that of one parabolic band with as many electrons and the same conductivity or Seebeck coefficient.", "The values without an axis are for grains of all orientations side by side. In so low a symmetry the axes are the conductivity's principal ones, which are found anew at each doping and temperature.", "While one sign of carrier conducts, the coefficient depends on how the relaxation time changes with energy, and not on its length. The second set of values has scattering in proportion to the density of states, which in doped crystals missed measurements by more, nearly always falling short, and sometimes had the wrong sign.", "The highest power factor is sought among the dopings of 10¹⁷ to 10²¹ per cm³ that give the coefficient the carriers' own sign, and leave the Fermi level within 0.5 eV of the gap.", "Doping only moves the Fermi level in the static crystal's bands, which is crude at 10²¹ per cm³. Phonon drag and polarons are left out, and whether the crystal can be so doped or so heated isn't calculated.", "The remaining notes are on the crystal's structure and ground state.", "r²SCAN puts Cu's and Ag's filled d levels too high, so such a compound's gap is typically 0.8 to 1.5 eV too narrow, and can close.", "With spin–orbit coupling a gap in r²SCAN is usually too narrow, so it needn't be nearer the real one than the gap without."], "structure": {"cell": {"a": 5.673, "b": 6.636, "c": 6.885, "alpha": 105.64, "beta": 109.56, "gamma": 99.34}, "sites": [["Ag", "1a", 0, 0, 0], ["Bi", "1a", 0.18, 0.5857, 0.072], ["Bi", "1a", 0.4304, 0.1922, 0.7336], ["Bi", "1a", 0.7499, 0.4104, 0.327], ["P", "1a", 0.3911, 0.6506, 0.6555], ["P", "1a", 0.8098, 0.9665, 0.4295], ["O", "1a", 0.2112, 0.6411, 0.4251], ["O", "1a", 0.2132, 0.5123, 0.7303], ["O", "1a", 0.3527, 0.3189, 0.064], ["O", "1a", 0.5036, 0.8876, 0.8157], ["O", "1a", 0.5965, 0.0818, 0.4408], ["O", "1a", 0.6054, 0.5406, 0.6436], ["O", "1a", 0.6696, 0.7254, 0.2754], ["O", "1a", 0.8249, 0.3502, 0.0138], ["O", "1a", 0.9751, 0.0839, 0.3334], ["O", "1a", 0.9912, 0.9746, 0.6555]], "relaxed_in": "r²SCAN", "starting_structure": "a guess, made by putting other elements into another crystal's structure, and relaxing or resizing it with learned potentials"}, "values": {"net_doping_per_cm3": [1e+18, 1e+19, 1e+20, 1e+21], "seebeck_coefficient_microvolt_per_K": {"300 K": [-606, -408, -218, -67], "600 K": [-689, -490, -294, -112], "900 K": [-728, -529, -332, -138]}, "seebeck_coefficient_with_scattering_by_density_of_states_microvolt_per_K": {"300 K": [-552, -356, -179, -44], "600 K": [-651, -453, -259, -86], "900 K": [-698, -500, -303, -118]}, "seebeck_coefficient_by_axis_microvolt_per_K": {"best conducting": {"300 K": [-602, -405, -215, -77], "600 K": [-695, -497, -302, -127], "900 K": [-741, -543, -346, -153]}, "second": {"300 K": [-614, -417, -226, -53], "600 K": [-684, -485, -287, -88], "900 K": [-709, -511, -312, -111]}, "third": {"300 K": [-585, -387, -195, -52], "600 K": [-664, -466, -270, -97], "900 K": [-707, -508, -311, -123]}}, "conductivity_over_relaxation_time_1e18_per_ohm_m_s": {"300 K": [0.013, 0.13, 1.3, 11], "600 K": [0.012, 0.12, 1.2, 11], "900 K": [0.011, 0.11, 1.1, 10]}, "conductivity_over_relaxation_time_by_axis_1e18_per_ohm_m_s": {"best conducting": {"300 K": [0.022, 0.22, 2.1, 20], "600 K": [0.02, 0.2, 2.0, 20], "900 K": [0.019, 0.19, 1.9, 19]}, "second": {"300 K": [0.015, 0.15, 1.5, 13], "600 K": [0.014, 0.14, 1.4, 12], "900 K": [0.012, 0.12, 1.2, 9.9]}, "third": {"300 K": [0.0026, 0.026, 0.24, 1.5], "600 K": [0.0019, 0.019, 0.18, 1.4], "900 K": [0.0016, 0.016, 0.15, 1.3]}}, "fermi_level_above_the_conduction_band_bottom_eV": {"300 K": [-0.12, -0.06, 0.01, 0.14], "600 K": [-0.29, -0.17, -0.05, 0.12], "900 K": [-0.49, -0.31, -0.12, 0.1]}, "conductivity_mass_in_electron_masses": {"300 K": [2.1, 2.1, 2.2, 2.5], "600 K": [2.4, 2.4, 2.4, 2.6], "900 K": [2.6, 2.6, 2.6, 2.8]}, "seebeck_mass_in_electron_masses": {"300 K": [2.4, 2.4, 2.4, 2.3], "600 K": [2.3, 2.3, 2.3, 2.1], "900 K": [2.0, 2.0, 2.0, 1.8]}, "highest_power_factor_over_relaxation_time_1e10_W_per_m_K2_s": {"300 K": 6.8, "600 K": 15, "900 K": 20}, "doping_at_that_power_factor_per_cm3": {"300 K": 2e+20, "600 K": 5e+20, "900 K": 6e+20}, "seebeck_coefficient_at_that_power_factor_microvolt_per_K": {"300 K": -151, "600 K": -160, "900 K": -176}, "gap_of_these_bands_eV": 2.19}, "ground_state": {"method": "r²SCAN", "program": "dft", "energy_above_hull_meV_per_atom": 5, "magnetic_order": "none"}, "notes_on_the_results": {"notes": ["The bands have a gap of 2.19 eV, against a gap of 2.65 eV without spin–orbit coupling.", "Within 0.3 eV of their bottom, the conduction bands have minima at a point near k = (0.08, 0.43, −0.37) (2 valleys, in one spin–orbit branch). Here k is in the reciprocal axes of the conventional cell. Valleys with a barrier of under 15 meV between them count as one. Where the coupling parts the spins, a valley that is named for a point may lie beside it."]}, "run_times": {"this_property": ["r²SCAN+SOC single point with band energies, 4 runs (16 atoms, 48 k-points): from 47 s (bands at 91 k-points) to 91 s (bands at 155 k-points) on 16 vCPUs (AMD EPYC), summing to 4.5 min.", "BoltzTraP2, band interpolation and Boltzmann transport (16 atoms, 14 bands, 467 irreducible k-points): 12 s on 4 vCPUs (AMD EPYC).", "BoltzTraP2, band interpolation and search for valleys (16 atoms, 14 bands, 467 irreducible k-points): 7 s on 4 vCPUs (AMD EPYC).", "Together these used 73 vCPU-minutes."]}}